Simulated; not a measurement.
{"formula": "Na2HoMoO4(PO4)", "space_group": "Ibca", "property": "band gap under pressure", "method": {"name": "r²SCAN, from cells of slightly less and more volume with the shape and atoms relaxed, at 0 K", "program": "our DFT code", "known_error": "In our tests of r²SCAN on nine mostly stiff crystals without moments, the gap's dE/d ln V was on average 1.0 eV from the measured one and its dE/dP 7 meV per GPa, though a soft crystal's error per GPa can be many times that; none of those tests used our PAW files with 4f in the core."}, "notes": ["With 4f held in the core, the band edges are those of the other electrons, and the real crystal may have a 4f level between them.", "The remaining notes are on the crystal's structure and ground state.", "Ho is calculated as trivalent, with its 4f electrons held in the core, so their moment and levels are left out. Its PAW file is pslibrary's, regenerated with an added f projector that was set by agreement with VASP.", "The gap in r²SCAN is usually too narrow, but the 4f levels that are left out, above all Pr's and Tb's, can really lie inside a wide gap, and make the real one narrower still."], "caution": "Some of these results are doubtful; see the notes after them.", "structure": {"cell": {"a": 6.847, "b": 12.029, "c": 17.937}, "sites": [["Na", "16f", 0.0086, 0.0544, 0.1538], ["Ho", "8d", 0.25, 0.3207, 0], ["Mo", "8e", 0, 0.25, 0.3222], ["P", "8d", 0.25, 0.0679, 0], ["O", "16f", 0.0375, 0.1297, 0.7687], ["O", "16f", 0.0743, 0.1477, 0.0073], ["O", "16f", 0.2108, 0.228, 0.3788], ["O", "16f", 0.2391, 0.0082, 0.5685]], "relaxed_in": "r²SCAN", "starting_structure": "a calculated one from the Materials Project"}, "values": {"gap_slope_with_pressure_meV_per_GPa": 8.1, "gap_slope_with_log_volume_eV": -0.53, "least_direct_gap_slope_with_log_volume_eV": -0.53, "hydrostatic_bulk_modulus_GPa": 65.0}, "ground_state": {"method": "r²SCAN", "program": "our DFT code", "energy_above_hull_meV_per_atom": 21, "band_gap_eV": 4.63, "magnetic_order_without_4f_moments": "none"}, "notes_on_the_results": {"notes": ["With 2% less and more volume (steps of 0.02 in ln V), and the shape and atoms relaxed, the pressure changes by +1.37 and −1.23 GPa, which is a bulk modulus of 65.0 GPa. Each 1% of volume changes a by 0.31%, b by 0.26% and c by 0.43%.", "The r²SCAN gap changes by +8 meV when squeezed and by −14 meV when stretched, so dE/d ln V is −0.53 eV and dE/dP is 8.1 meV per GPa. The two sides differ, so that slope is rough.", "The gap stays direct, so the least direct gap has nearly the same slope.", "Its elastic constants didn't settle whether the structure is mechanically stable, and these results are for it with its symmetry kept.", "A slope of under 1 eV in the volume is within the method's error, so even its sign is unsure."]}, "run_times": {"this_property": ["Our DFT code, r²SCAN relaxation in a fixed cell, 6 runs (52 atoms, 72 k-points): from 17 s (2 steps) to 96 s (7 steps) on 16 vCPUs, summing to 6.0 min.", "Our DFT code, r²SCAN single point with band energies, 3 runs (52 atoms, 16 k-points, bands at 40 k-points): 15 to 42 s each on 16 vCPUs, summing to 75 s.", "Together these used 1.9 vCPU-hours."]}}